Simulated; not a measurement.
{"formula": "PuPt2", "space_group": "Fd-3m", "property": "surface energy and work function", "of": {"face": "(1 1 1)", "terminations": ["half a plane of Pu, with Pt at 0.57 Å beneath it as cut", "half a plane of Pu, with 3 Pt at 1.64 Å beneath it as cut"]}, "method": {"name": "r²SCAN on a slab", "program": "dft"}, "notes": ["The cut leaves half of one plane on each side, and a face that ends in a whole plane can have very different values.", "The cut breaks 35.0 Pu–Pt (3.16 to 3.21 Å), 11.7 Pt–Pt (2.72 Å) and 7.8 Pu–Pu (3.29 to 3.38 Å) bonds per nm², for the two new faces together.", "The slab's two sides differ, so its energy and stress are their means, and any pair of numbers is in the order of the terminations.", "The slab is bare and stoichiometric. A learned potential (PET-OMat) chose its cut and starting positions, from which r²SCAN relaxed it, with its middle held.", "The values leave out spin–orbit coupling.", "The remaining notes are on the crystal's structure and ground state.", "A partly filled 5f shell has several states in r²SCAN, and a calculation can end in one that is up to 0.1 eV per atom above the lowest, with another gap and another ranking of the magnetic orders. In our tests, r²SCAN's volumes for metals with moments on plutonium ran from 6% too small to 10% too large.", "The ground state's moments on plutonium are the spins alone, without the orbital moments that spin–orbit coupling brings. The real moments on plutonium, and their order, may be quite different, and in many such metals they vanish.", "DFT can miss strong correlation in the 5f bands of plutonium, so the real states at the Fermi level may be quite different.", "r²SCAN can give a metal moments that are too large, or that the real one lacks, and can choose the wrong order."], "caution": "Some of these results are doubtful; see the notes after them.", "structure": {"origin_choice": 2, "cell": {"a": 7.703}, "sites": [["Pu", "8a", 0.125, 0.125, 0.125], ["Pt", "16d", 0.5, 0.5, 0.5]], "relaxed_in": "r²SCAN", "starting_structure": "a measured one from the Crystallography Open Database", "slab": {"atoms": 36, "thickness_A": 13.3, "surface_cell": {"a": 5.47, "b": 9.41, "gamma": 90.0}}}, "values": {"mean_surface_energy_J_per_m2": null, "work_function_eV": null}, "ground_state": {"method": "r²SCAN", "program": "dft", "energy_above_hull_meV_per_atom": 0, "magnetic_order": "ferromagnetic", "kind_of_order_is_decided_in_this_method": false}, "notes_on_the_results": {"notes": ["The slab, or the cell that it's set against, may not have kept the crystal's state of spins and orbitals. So its figures are unreliable, and none is given as a value.", "The remaining notes are on the crystal's structure and ground state.", "The magnetic order is undecided, since an order that lay near or below parallel spins in rougher runs has no final run on this structure.", "A distortion to a lower symmetry strains the crystal by up to 0.5% and shifts atoms by up to 0.03 Å, which is averaged out in the structure that is given."], "on_the_method": {"known_error": "None applies, since it gives no value."}}, "run_times": {"this_property": ["The learned potential PET-OMat, first guess at the structure, which DFT may not use (12 atoms): 11 s on 4 vCPUs (AMD EPYC).", "The learned potential PET-OMat, screening and relaxations of candidate slabs, 4 runs (at most 96 atoms): from 52 s (1 face) to 3.4 min (7 faces) on 16 vCPUs (AMD EPYC), summing to 6.9 min.", "r²SCAN relaxation in a fixed cell, with its SCF unconverged, 9 runs (spin-polarised, cell with vacuum): from 11 min (24 atoms, 49 k-points) to 4.7 h (60 atoms, 16 k-points) on 16 vCPUs, summing to 16 h.", "r²SCAN relaxation in a fixed cell, with its SCF unconverged (36 atoms, 28 k-points, spin-polarised, cell with vacuum): 76 s on one H100 GPU.", "r²SCAN relaxation in a fixed cell (60 atoms, 16 k-points, spin-polarised, cell with vacuum, 5 steps): 64 min on one H100 GPU.", "r²SCAN relaxation in a fixed cell, 2 runs (spin-polarised, cell with vacuum): 87 min (24 atoms, 49 k-points, 5 steps) and 4.0 h (36 atoms, 28 k-points, 4 steps) on 32 vCPUs (Intel Xeon).", "r²SCAN relaxation in a fixed cell (36 atoms, 28 k-points, spin-polarised, cell with vacuum, 5 steps): 50 min on 16 vCPUs (Intel Xeon).", "r²SCAN single point, with its SCF unconverged, 2 runs (60 atoms, 30 k-points, spin-polarised, cell with vacuum): 83 min to 5.2 h each on 32 vCPUs.", "r²SCAN single point, with its SCF unconverged, 2 runs (36 atoms, 60 k-points, spin-polarised, cell with vacuum): 36 to 94 min each on 16 vCPUs (Intel Xeon).", "r²SCAN single point, out of memory (60 atoms, 30 k-points, spin-polarised, cell with vacuum): 6 s on 32 vCPUs (Intel Xeon).", "r²SCAN relaxation in a fixed cell, out of memory, 3 runs (spin-polarised, cell with vacuum): from 3 s (48 atoms, 25 k-points) to 8 s (60 atoms, 16 k-points) on 32 vCPUs (Intel Xeon), summing to 18 s.", "r²SCAN relaxation in a fixed cell, unfinished (36 atoms, 28 k-points, spin-polarised, cell with vacuum): 5.0 h on 32 vCPUs (Intel Xeon).", "r²SCAN single point, 3 runs (spin-polarised, cell with vacuum): from 1.8 h (24 atoms, 100 k-points) to 2.4 h (36 atoms, 60 k-points) on 32 vCPUs, summing to 6.1 h.", "r²SCAN single point (12 atoms, 900 k-points, spin-polarised): 47 s on one H100 GPU.", "r²SCAN single point, 2 runs (spin-polarised): 5.4 min (12 atoms, 900 k-points) and 38 min (24 atoms, 100 k-points, cell with vacuum) on 16 vCPUs (Intel Xeon).", "Together these used 1050 vCPU-hours and 66 min of an H100.", "These runs were for 8 cuts of its faces together."]}}